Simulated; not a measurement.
{"formula": "LuSeAt", "space_group": "Pmmn", "property": "refractive index and optical absorption", "method": {"name": "r²SCAN with spin–orbit coupling, by independent particles, with the shift that would give HSE06's gap without the coupling, and without excitons, local fields or phonons", "program": "dft", "known_error": "In our tests it missed 15 measured gaps of compounds of Tl, Pb or Bi by 0.4 eV on average, mostly too low, and eight refractive indices were 4% too high."}, "notes": ["Each transition is smeared by 0.1 eV, which limits how well an onset is placed.", "Local fields would lower the index and the absorption most for light polarised perpendicular to its layers. In our tests on four layered semiconductors, that index less the one within the layers was 0.2 to 0.6 too high, so a large birefringence may be half the real one, and a small one many times too small or of the wrong sign.", "The remaining notes are on the crystal's structure and ground state.", "Nearly all the compounds of At from which the hull is built are copies of like elements' compounds, so a missing competing phase is likelier than usual.", "Spin–orbit coupling, left out unless a result names it, is strong in At. In our r²SCAN tests it raised four astatides' formation energies by 0.2 eV per At atom, lowered KAtF₄'s by as much, and narrowed the astatides' gaps by up to 0.9 eV.", "The gap in r²SCAN+rVV10 is typically 20 to 30% too narrow, by our tests.", "With spin–orbit coupling a gap in r²SCAN+rVV10 is usually too narrow, so it needn't be nearer the real one than the gap without."], "structure": {"origin_choice": 2, "cell": {"a": 4.156, "b": 5.517, "c": 9.134}, "sites": [["Lu", "2a", 0.25, 0.25, 0.1174], ["Se", "2b", 0.25, 0.75, 0.088], ["At", "2b", 0.25, 0.75, 0.6362]], "relaxed_in": "r²SCAN+rVV10", "starting_structure": "a guess, made by putting other elements into another crystal's structure, with its cell estimated from like compounds, by learned potentials and a fit to DFT's volumes"}, "values": {"refractive_index_at_long_wavelengths": 2.42, "electronic_permittivity": 5.88, "refractive_index_at_589_nm": 2.65, "refractive_index_at_589_nm_by_polarisation": {"along a": 2.79, "along b": 2.61, "along c": 2.54}, "birefringence_at_long_wavelengths": 0.146, "birefringence_at_589_nm": 0.251, "abbe_number": null, "onset_of_direct_absorption_at_1_per_μm_eV": 2.56, "onset_above_band_gap_eV": 0.44, "onset_of_direct_absorption_at_10_per_μm_eV": 2.97, "direct_absorption_at_589_nm_per_μm": 0, "efficiency_of_an_ideal_solar_cell_0.5_μm_thick_by_direct_absorption_percent": 10.5}, "ground_state": {"method": "r²SCAN+rVV10", "program": "dft", "energy_above_hull_meV_per_atom": 0, "magnetic_order": "none"}, "notes_on_the_results": {"notes": ["Every transition is moved up by 0.43 eV, which without the coupling would make the least direct gap 2.70 eV, as in HSE06. The coupling narrows r²SCAN's least direct gap by 0.58 eV, to 1.69 eV, which the shift makes 2.12 eV. It narrows r²SCAN's band gap by 0.58 eV, and the same change turns the 2.70 eV in HSE06 into 2.12 eV.", "Direct absorption that is under 1 per μm, but can still matter in a thick piece, begins at the least direct gap of 2.12 eV.", "Some polarisation reaches 1 per μm at 2.44 eV, and at 2.80 eV all of them do, a spread of 0.36 eV. By axis, it is first reached at 2.44 eV along a, 2.71 eV along b and 2.80 eV along c.", "Up to 9 eV, the mean ε₂, smoothed by 0.1 eV, has peaks of 5.1 at 3.3 eV, 6.8 at 5.1 eV and 6.6 at 6.8 eV.", "The mean index rises by 0.2649 from 656 to 486 nm, for an Abbe number of 6.2, which doesn't count, since the crystal absorbs at or near those wavelengths.", "Sunlight (AM1.5G) offers 12.1 mA/cm² above the band gap of 2.12 eV, of which a film 500 nm thick on a mirror, with no reflection at its front, absorbs 6.3. With only the radiative loss of a perfect absorber with that gap, a film's efficiency would be 10.5%.", "Without the coupling, by the same functional and shift, absorption would reach 1 per μm at 3.28 eV, which is 0.58 eV above its band gap of 2.70 eV; the spread between polarisations would be 0.08 eV; the index at 589 nm would be 2.54; a film's efficiency would be 2.7%."]}, "run_times": {"this_property": ["r²SCAN single point, 2 runs (6 atoms): 19 s (48 k-points) and 45 s (180 k-points) on 4 vCPUs (Intel Xeon).", "r²SCAN single point with band energies, 2 runs (6 atoms, 48 k-points): 16 s (bands at 4 k-points) and 54 s (bands at 80 k-points) on 4 vCPUs (Intel Xeon).", "HSE06 single point with band energies (6 atoms, 64 k-points, bands at 2 k-points): 19 s on 16 vCPUs (Intel Xeon).", "r²SCAN+SOC single point with band energies (6 atoms, 48 k-points, with a search for the band edges over many further k-points): 4.1 min on 16 vCPUs (Intel Xeon).", "r²SCAN+SOC single point with independent-particle optics (6 atoms, 128 k-points, 3,456-point k-mesh for the optics, 94 empty bands): 44 min on 32 vCPUs (Intel Xeon).", "r²SCAN single point with independent-particle optics (6 atoms, 128 k-points, 3,456-point k-mesh for the optics, 47 empty bands): 2.0 min on 16 vCPUs (AMD EPYC).", "r²SCAN single point with independent-particle optics (6 atoms, 105 k-points, 47 empty bands, k·p interpolation between the k-points): 8.8 min on 4 vCPUs (Intel Xeon).", "Together these used 26 vCPU-hours."]}}